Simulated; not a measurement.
{"formula": "Na2CaUF8", "space_group": "I-4m2", "property": "pair of antisites", "of": {"defect": "Ca and Na on each other's sites", "charge": 0}, "method": {"name": "r²SCAN+U (U = 1 eV on uranium) supercell, relaxed in a fixed cell", "program": "dft", "known_error": "It wasn't checked against measurement; in our tests larger cells changed it by up to 0.52 eV, and may change it by more where the two atoms aren't neighbours or leave their sites."}, "notes": ["Two nearby atoms of unlike elements, from among Ca, Na and U, were exchanged in a ferromagnetic supercell of 72 atoms that repeats every 10.3 Å, and all atoms were relaxed in the fixed cell.", "Only the neutral defect was calculated, though in a crystal with a gap a charged one may cost less.", "An element's sites are numbered in the order in which the structure lists them.", "The values leave out spin–orbit coupling.", "The remaining notes are on the crystal's structure and ground state.", "The ground state's moments on uranium are the spins alone, without the orbital moments that spin–orbit coupling brings. The real moments on uranium, and their order, may be quite different, or they may vanish.", "An order of f orbitals can distort a crystal far more here than it really does.", "In our tests on UO₂, CeO₂ and CeF₃, the gap in r²SCAN+U was about 1 to 3 eV too narrow (against the measured gaps in Chen and Kaltsoyannis, J. Phys. Chem. C 126, 11426, 2022; Lukens et al., Chemical Science, 2023; and Itoh et al., Journal of Luminescence, 2009).", "With spin–orbit coupling a gap in r²SCAN+U is usually too narrow, so it needn't be nearer the real one than the gap without.", "r²SCAN+U can choose the wrong magnetic order, or give one to a crystal that really has none."], "caution": "Some of these results are doubtful; see the notes after them.", "structure": {"cell": {"a": 5.473, "c": 10.9}, "sites": [["Na", "2a", 0, 0, 0], ["Na", "2c", 0, 0.5, 0.25], ["Ca", "2b", 0, 0, 0.5], ["U", "2d", 0, 0.5, 0.75], ["F", "16j", 0.2363, 0.2551, 0.6275]], "relaxed_in": "r²SCAN+U (U = 1 eV on uranium)", "starting_structure": "a calculated one from the Alexandria database"}, "values": {"energy_to_exchange_two_nearby_atoms_eV": 0.07}, "ground_state": {"method": "r²SCAN+U", "program": "dft", "energy_above_hull_meV_per_atom": 9, "magnetic_order": "ferromagnetic", "kind_of_order_is_decided_in_this_method": false}, "notes_on_the_results": {"notes": ["The cheapest pair is Ca–Na1 (3.92 Å), whose exchange takes 0.07 eV.", "The mean distance to the atoms that were nearest to each site goes from 2.36 to 2.45 Å with Na on Ca's site (8 F) and from 2.41 to 2.34 Å with Ca on Na1's site (8 F).", "The crystal's gap in r²SCAN+U is 1.92 eV, and the swap leaves no level deep in it, and no free electrons or holes. Its filled levels lie up to about 0.1 eV above the valence band.", "With a U, electrons can settle in several states. Those beside the swap weren't fully searched, and no start moved an electron between atoms, so a lower state may have been missed.", "The swap is set against the supercell relaxed without it, which lies 0.03 eV above the undistorted crystal. A learned potential (PET-OMat) gave DFT its first guesses, and found no other low minimum by pushing the atoms around this pair, leaving aside any in which it goes back. Also relaxed: Ca–Na1 (3.82 Å), 0.03 eV higher; Ca–Na2 (3.86 Å), 0.04 eV higher; Ca–Na2 (3.79 Å), 0.06 eV higher; Ca–Na2 (3.92 Å), 0.07 eV higher; Ca–U (3.86 Å), 1.09 eV higher. Further pairs were relaxed only with that potential, which puts Ca–U (3.84 Å), Na1–U (3.86 Å), Na1–U (3.88 Å) and 2 more higher, though it can misrank them, but can't rule out Ca–U (3.88 Å).", "The remaining notes are on the crystal's structure and ground state.", "The magnetic order is undecided, since the lowest states are too close to rank with confidence.", "An order of the f orbitals strains the crystal by up to 1.1% and shifts atoms by up to 0.03 Å, which is averaged out in the structure that is given."]}, "run_times": {"this_property": ["The learned potential PET-OMat, relaxations of a supercell with an antisite pair (72 atoms, 12 defect positions): 50 s on 16 vCPUs (AMD EPYC).", "r²SCAN+U relaxation in a fixed cell, with its SCF unconverged, 5 runs (72 atoms, 9 k-points, spin-polarised): from 27 min to 33 min (3 steps) on 16 vCPUs (Intel Xeon), summing to 2.4 h.", "r²SCAN+U relaxation in a fixed cell, 5 runs (72 atoms, 9 k-points, spin-polarised): from 23 min (5 steps) to 1.8 h (18 steps) on 32 vCPUs (Intel Xeon), summing to 4.7 h.", "r²SCAN+U relaxation in a fixed cell, 2 runs (72 atoms, 9 k-points, spin-polarised, 8 steps): 22 to 26 min each on 16 vCPUs (Intel Xeon).", "r²SCAN+U single point, 7 runs (spin-polarised): from 22 s (12 atoms, 162 k-points) to 24 min (72 atoms, 9 k-points) on 16 vCPUs, summing to 73 min.", "r²SCAN+U single point (12 atoms, 54 k-points, spin-polarised): 60 s on 4 vCPUs (Intel Xeon).", "r²SCAN+U single point (72 atoms, 3×3×3 k-mesh, spin-polarised): 21 min on 32 vCPUs (Intel Xeon).", "r²SCAN+U single point, with its SCF unconverged (72 atoms, 3×3×3 k-mesh, spin-polarised): 40 min on 16 vCPUs (Intel Xeon).", "Together these used 244 vCPU-hours.", "Its runs, timed or not, include those on the perfect crystal."]}}